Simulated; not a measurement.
{"formula": "Ba2ZnSi", "space_group": "Amm2", "property": "optical response and colour of a metal", "method": {"name": "r²SCAN", "program": "dft", "known_error": "In our tests on 21 metals, its reflectance near 633 nm missed the measured one by 4 percentage points in the median, but by 19 to 28 in copper, TiN and AuAl₂, and in an earlier test by 38 in VN."}, "notes": ["The spectrum is that of independent particles, without local fields or spin–orbit coupling. The free electrons' damping isn't calculated, but taken as 0.1 eV. The transitions between bands are smeared by 0.1 eV, and their lifetimes, which would smooth peaks and dips, are left out.", "A reflectance is a flat surface's at normal incidence, and the colour is that of its mirror reflection in daylight. They and ε are means over polarisations. The film is free-standing and has that mean ε, and the sunlight is AM1.5G. The sphere is far smaller than the wavelength, and a value for a range is a mean over photon energy. The dip is the lowest clear local minimum from 390 to 750 nm, and its place is only rough."], "caution": "Some of these results are doubtful; see the notes after them.", "values": {"unscreened_plasma_energy_of_free_electrons_eV": null, "polarisation_of_plasmon_and_onset": "none, as they are those of the mean ε", "lowest_plasmon_eV": null, "interband_onset_eV": null, "reflectance_percent": {"450 nm": 42, "550 nm": 41, "633 nm": 39, "650 nm": 39}, "permittivity_at_633_nm": {"ε1": 5.0, "ε2": 12}, "dip_in_reflectance": {"wavelength_nm": 650, "reflectance_percent": 39}, "interband_ε2": {"0.5 eV": 28, "0.75 eV": 40, "1 eV": 13, "1.25 eV": 13, "1.5 eV": 14, "2 eV": 12, "3 eV": 9.9, "5 eV": 4.7}, "colour_CIELAB": {"L*": 70, "a*": 0, "b*": -2, "C*": 2}, "sunlight_absorbed_by_an_opaque_piece_percent": 56, "daylight_through_a_10_nm_film_percent": 35, "width_of_hyperbolic_range_eV": 0.0, "absorption_of_a_small_sphere_in_water_um2_per_um3": {"400 to 700 nm": 18, "700 to 1350 nm": 7.3}, "mean_interband_ε2_from_800_to_2500_nm": 23}, "structure": {"cell": {"a": 4.43, "b": 4.851, "c": 12.608}, "sites": [["Ba", "2a", 0, 0, 0], ["Ba", "2b", 0.5, 0, 0.2815], ["Zn", "2a", 0, 0, 0.6872], ["Si", "2b", 0.5, 0, 0.5827]], "relaxed_in": "r²SCAN", "starting_structure": "a calculated one from the Alexandria database"}, "ground_state": {"method": "r²SCAN", "program": "dft", "energy_above_hull_meV_per_atom": 59, "magnetic_order": "none"}, "notes_on_the_results": {"notes": ["In this method it is a semimetal, whose few free carriers depend on how the Fermi level is smeared. Their plasma energy comes out about 1.0 eV (1.2 along a, 1.1 along b and 0.7 along c), which is too rough to count as a value, and the plasmon gets none either.", "Up to 8 eV, the mean ε₂ of the transitions between bands has a local peak of 44 at 0.7 eV. It is already over 1 at 0.3 eV, the lowest energy that is looked at, so no onset is given.", "At 633 nm, by axis, ε is 3.9 + 9.4i along a, 5.9 + 10i along b and 5.2 + 16i along c. Depending on the polarisation, it reflects 36% along a, 36% along b and 46% along c, a contrast of 10 points.", "The absorption of a small sphere of it in water has no strong, clear peak between 0.5 and 5 eV, but rises to 111 μm² per μm³ by 5 eV. The sphere's plasmon needs ε₁ near −3.5 and a small ε₂.", "From 2.70 eV to 4.58 eV, ε₁ is negative for one polarisation and positive for another, and that is the widest of several such stretches. But to count as hyperbolic it has to be larger in size than ε₂ in both, and no such range is 0.05 eV wide. Within that stretch it comes nearest at 3.50 eV, where ε is −2.5 + 8.0i along a, 1.8 + 5.6i along b and 1.0 + 8.3i along c."]}, "run_times": {"this_property": ["r²SCAN single point with independent-particle optics (4 atoms, 448 k-points, 112-point k-mesh for the optics, 65 bands, k·p interpolation between the k-points): 52 s on 4 vCPUs (AMD EPYC)."]}}